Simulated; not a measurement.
{"material": "amorphous SiO₂/largely crystalline HfO₂ with an oxide layer of 75% Lu and 25% La", "family": "dipole layers between amorphous silica and largely crystalline hafnia", "design": {"dopant": "La", "codopant": "Lu", "share": 75}, "added_cations_1e14_per_cm2": {"La": 1.81, "Lu": 5.44}, "method": "Learned potentials made this structure. NEP89 quenched the two films, and PET-MAD relaxed them, and then, with every mass set to 25 u, melted the middle of the stack at 5000 K, held it at 3200 K for 4.5 ps, cooled it to 1400 K in 9 ps and then to 100 K, and relaxed it. r²SCAN at 500 eV (PAW, Γ point, dipole correction) then relaxed it for up to 12 steps, towards 0.12 eV/Å. Atoms tagged 0 stayed where the potentials put them, and those tagged 2 moved as one body. The undoped stacks' and crystalline oxides' values were calculated beforehand in the DFT code, with the same PAW files. A threshold shift is the vacuum step of a blank, which is the same stack with a layer of HfO₂, less this stack's.", "check_against_measurements": "This method missed its check: for six elements, differences between mean shifts were 0.32 V off, where 0.25 was allowed and predicting no change gives 0.44. That supports a large change's direction, and not its size. The other quantities are unchecked. No measured shift was compared for Lu.", "limits": "There is no silicon channel, gate metal or fixed charge, and the layer was put at the interface by hand. The potentials have no explicit long-range electrostatics. PET-MAD's energies favour large dipoles more than r²SCAN's do, so it probably exaggerates differences between layers. The slab's free faces can set its gap. The melt's height is fixed by an assumed volume for each oxide, which the added thickness mostly repeats.", "note": "This is one small glass. Its step scatters from glass to glass by 0.6 to 1.2 V, depending on the layer, so only the mean of many is a prediction. A state's shares are as the DFT code divides it among the atoms, and another division would give other shares.", "zero_of_the_shifts": "The blank only adds HfO₂ to HfO₂, which should shift nothing, yet its vacuum step lies 0.26 ± 0.05 V from that of the stack with no layer, for an unknown cause. So the zero of these shifts is unsure by about that much, and those from the blank were mostly more negative than the measured ones.", "threshold_shift_of_all_cells_V": {"mean": -0.294, "standard_error": 0.073, "cells": 128, "mean_from_the_stack_with_no_layer": -0.029}, "r2SCAN": {"vacuum_step_hafnia_less_silica_eV": -1.824, "slab_gap_eV": 3.875, "highest_filled_state_shares": {"O": 0.88, "Si": 0.03, "Hf": 0.0, "La": 0.01, "Lu": 0.08}, "lowest_empty_state_shares": {"O": 0.5, "Si": 0.01, "Hf": 0.4, "La": 0.04, "Lu": 0.05}, "threshold_shift_V": -0.175, "largest_force_left_eV_per_angstrom": 0.436, "dopants": {"La": {"effective_coordination_number": 4.64, "oxygen_bond_angstrom": 2.426, "share_of_its_oxygens_on_Si": 0.4, "share_of_its_oxygens_on_Hf": 0.4}, "Lu": {"effective_coordination_number": 4.35, "oxygen_bond_angstrom": 2.149, "share_of_its_oxygens_on_Si": 0.57, "share_of_its_oxygens_on_Hf": 0.33}}, "Si_O_Si_bridges": 42, "oxygens_on_one_Si": 12, "O_O_bonds": 0}, "HSE06_on_that_structure": {"vacuum_step_hafnia_less_silica_eV": -1.968, "slab_gap_eV": 4.938}, "structure_from_the_learned_potentials": {"cell_angstrom": [10.5, 10.5, 29.0], "elements": "O O O O Si O O Si O O O Si O O Si O O Si O O O O O O O O O O Si O Si O Si O O Si O Si O O O O Si O Si O O Si O O Si Si Si O O Si O O O O O Si Si O Si Si O Si Si Si O O O O O O O O O O O Hf Hf O Hf Hf O O O O O O O O O O O O O Hf O Hf O Hf O O O Hf O O O O Hf O O O O O Hf O Hf O Hf Hf Hf Hf Hf Hf Hf Hf O O O Hf Hf O O Hf O O O Hf O Hf O La Lu O Lu Lu O O O O Lu O O O Lu Lu O O O La", "tags": "10111101010011110011001101001001100010001001010101010111000000010100100111211111222121211122212122222212121112221111221211211111212212222222111211111111111111111111", "positions_angstrom": [[4.651, 2.196, 9.54], [8.316, 8.392, 5.344], [5.966, 5.701, 11.94], [9.15, 1.561, 11.184], [10.307, 2.649, 10.687], [2.245, 0.72, 12.099], [6.318, 6.711, 5.166], [3.309, 1.543, 13.054], [1.421, 1.264, 5.42], [4.95, 10.249, 10.576], [6.534, 1.057, 5.845], [5.37, 5.598, 5.858], [1.444, 10.055, 9.762], [4.404, 5.081, 9.361], [9.912, 8.744, 13.087], [3.701, 2.918, 12.229], [9.181, 1.003, 5.486], [1.27, 0.757, 8.717], [4.425, 0.23, 13.18], [7.004, 3.128, 11.323], [0.269, 9.429, 5.621], [5.67, 9.144, 5.653], [0.608, 7.508, 10.186], [3.051, 7.241, 9.226], [2.613, 5.385, 7.461], [9.233, 7.61, 12.073], [7.86, 4.992, 8.022], [8.038, 2.604, 7.203], [5.789, 6.948, 12.967], [3.978, 0.631, 5.621], [2.709, 4.539, 6.077], [8.985, 6.097, 10.032], [2.184, 7.182, 10.627], [3.137, 3.019, 6.374], [5.168, 0.045, 7.918], [8.206, 8.943, 8.245], [0.244, 9.699, 12.101], [0.126, 0.5, 6.003], [1.202, 4.577, 5.484], [2.591, 0.856, 7.79], [0.353, 3.483, 11.941], [9.595, 8.329, 7.666], [6.825, 8.054, 5.927], [2.56, 8.543, 11.536], [2.78, 1.459, 6.289], [6.963, 1.021, 9.658], [8.992, 4.563, 5.682], [9.526, 7.569, 10.468], [10.44, 6.802, 5.692], [2.699, 2.234, 14.379], [10.389, 5.257, 6.165], [1.675, 9.902, 11.369], [3.793, 6.082, 8.301], [8.775, 9.643, 13.835], [9.406, 3.64, 9.759], [5.523, 10.106, 12.078], [3.939, 5.173, 5.189], [8.042, 10.459, 7.679], [7.034, 8.044, 7.556], [0.086, 0.824, 7.616], [4.993, 6.322, 7.258], [9.786, 8.22, 6.051], [7.77, 4.099, 6.672], [8.518, 8.714, 9.826], [9.235, 4.966, 8.892], [5.344, 0.803, 9.356], [6.305, 4.276, 6.014], [5.329, 0.082, 6.295], [7.527, 1.632, 11.023], [7.97, 1.132, 6.568], [10.423, 5.112, 7.8], [5.888, 8.578, 12.431], [5.857, 9.03, 15.448], [9.912, 1.917, 18.015], [5.734, 7.059, 23.78], [9.8, 7.145, 20.132], [4.539, 3.486, 20.216], [7.457, 9.119, 18.753], [4.816, 0.032, 20.064], [7.614, 1.479, 19.193], [8.496, 1.808, 22.018], [1.776, 8.804, 23.406], [4.363, 0.056, 22.307], [2.107, 1.628, 17.899], [9.61, 3.558, 22.307], [5.379, 5.249, 19.551], [5.775, 5.302, 21.824], [9.942, 8.899, 18.156], [8.949, 7.084, 16.489], [4.989, 1.434, 17.903], [8.176, 7.054, 23.832], [2.924, 0.055, 23.831], [3.247, 5.306, 22.019], [8.49, 3.219, 13.934], [0.483, 7.057, 23.778], [4.562, 8.671, 18.132], [5.734, 3.555, 23.782], [0.526, 8.804, 21.821], [2.924, 3.555, 23.834], [1.776, 5.305, 23.406], [8.175, 0.055, 23.83], [7.028, 8.804, 23.408], [0.192, 7.907, 14.203], [1.776, 1.803, 23.406], [1.676, 3.684, 19.413], [0.524, 5.306, 21.82], [1.824, 7.045, 19.78], [0.788, 8.915, 19.718], [4.482, 7.03, 20.186], [3.247, 1.807, 22.018], [8.498, 8.805, 22.017], [8.496, 5.306, 22.016], [8.634, 7.246, 18.446], [6.069, 1.638, 14.905], [6.881, 0.619, 12.227], [6.814, 6.712, 19.17], [8.175, 3.557, 23.834], [5.774, 1.797, 21.824], [3.037, 7.123, 18.074], [0.524, 1.796, 21.822], [8.635, 3.351, 18.704], [9.917, 0.112, 20.091], [7.027, 1.804, 23.408], [5.759, 8.582, 19.679], [3.294, 0.028, 18.25], [0.643, 5.371, 19.589], [0.892, 1.825, 19.61], [5.733, 1.934, 19.68], [4.361, 3.556, 22.31], [8.8, 0.093, 18.241], [2.924, 7.055, 23.832], [5.775, 8.803, 21.824], [2.026, 8.964, 18.108], [9.613, 0.056, 22.305], [7.027, 5.305, 23.408], [3.247, 8.805, 22.017], [0.484, 3.557, 23.776], [4.362, 7.057, 22.307], [5.734, 0.056, 23.78], [0.483, 0.056, 23.778], [9.773, 3.442, 20.245], [5.709, 0.395, 16.253], [4.163, 5.371, 17.986], [9.613, 7.056, 22.305], [6.706, 3.82, 18.909], [8.213, 4.832, 12.579], [7.969, 1.278, 14.209], [2.284, 5.874, 11.557], [2.036, 4.253, 12.939], [3.836, 8.649, 14.848], [9.355, 5.211, 18.401], [0.937, 2.012, 9.724], [1.464, 4.8, 14.954], [7.897, 0.214, 16.4], [7.795, 8.276, 15.164], [1.998, 0.135, 19.975], [1.414, 5.71, 17.664], [7.154, 6.764, 13.893], [0.702, 6.588, 15.758], [5.006, 3.87, 10.798], [4.427, 6.945, 13.801], [3.718, 10.403, 16.218], [2.679, 7.411, 16.098], [2.516, 3.618, 16.735]]}, "structure_after_r2SCAN": {"cell_angstrom": [10.5, 10.5, 29.0], "elements": "O O O O Si O O Si O O O Si O O Si O O Si O O O O O O O O O O Si O Si O Si O O Si O Si O O O O Si O Si O O Si O O Si Si Si O O Si O O O O O Si Si O Si Si O Si Si Si O O O O O O O O O O O Hf Hf O Hf Hf O O O O O O O O O O O O O Hf O Hf O Hf O O O Hf O O O O Hf O O O O O Hf O Hf O Hf Hf Hf Hf Hf Hf Hf Hf O O O Hf Hf O O Hf O O O Hf O Hf O La Lu O Lu Lu O O O O Lu O O O Lu Lu O O O La", "tags": "10111101010011110011001101001001100010001001010101010111000000010100100111211111222121211122212122222212121112221111221211211111212212222222111211111111111111111111", "positions_angstrom": [[4.669, 2.165, 9.516], [8.316, 8.392, 5.344], [6.213, 5.552, 11.596], [9.216, 1.445, 11.083], [10.266, 2.622, 10.581], [2.361, 0.736, 12.086], [6.318, 6.711, 5.166], [3.496, 1.484, 12.997], [1.421, 1.264, 5.42], [4.971, 10.195, 10.509], [6.534, 1.057, 5.845], [5.37, 5.598, 5.858], [1.481, 10.086, 9.777], [4.323, 5.088, 9.41], [10.149, 8.663, 13.099], [3.746, 2.924, 12.235], [9.181, 1.003, 5.486], [1.27, 0.757, 8.717], [4.592, 0.156, 13.056], [7.047, 2.895, 11.484], [0.269, 9.429, 5.621], [5.67, 9.144, 5.653], [0.594, 7.681, 10.047], [3.08, 7.328, 9.14], [2.613, 5.385, 7.461], [9.415, 7.563, 12.089], [7.86, 4.992, 8.022], [8.038, 2.604, 7.203], [5.789, 6.725, 12.63], [3.978, 0.631, 5.621], [2.709, 4.539, 6.077], [9.074, 6.074, 10.053], [2.139, 7.29, 10.472], [3.137, 3.019, 6.374], [5.168, 0.045, 7.918], [8.206, 8.943, 8.245], [0.309, 9.768, 12.136], [0.126, 0.5, 6.003], [1.202, 4.577, 5.484], [2.591, 0.856, 7.79], [0.252, 3.498, 11.828], [9.595, 8.329, 7.666], [6.825, 8.054, 5.927], [2.57, 8.552, 11.532], [2.78, 1.459, 6.289], [6.979, 0.987, 9.623], [8.992, 4.563, 5.682], [9.548, 7.573, 10.456], [10.44, 6.802, 5.692], [3.139, 1.873, 14.517], [10.389, 5.257, 6.165], [1.72, 9.947, 11.369], [3.793, 6.082, 8.301], [8.986, 9.38, 13.956], [9.324, 3.573, 9.673], [5.622, 9.919, 11.948], [3.939, 5.173, 5.189], [8.042, 10.459, 7.679], [7.034, 8.044, 7.556], [0.086, 0.824, 7.616], [4.993, 6.322, 7.258], [9.786, 8.22, 6.051], [7.77, 4.099, 6.672], [8.495, 8.69, 9.84], [9.235, 4.966, 8.892], [5.368, 0.776, 9.332], [6.305, 4.276, 6.014], [5.329, 0.082, 6.295], [7.596, 1.456, 11.013], [7.97, 1.132, 6.568], [10.423, 5.112, 7.8], [5.913, 8.357, 12.154], [5.444, 8.742, 14.854], [9.512, 1.339, 17.446], [5.344, 6.5, 23.214], [9.389, 6.59, 19.574], [4.171, 2.912, 19.659], [7.08, 8.524, 18.183], [4.441, -0.523, 19.526], [7.24, 0.953, 18.749], [8.107, 1.248, 21.452], [1.387, 8.245, 22.84], [3.973, -0.503, 21.741], [1.74, 1.12, 17.372], [9.22, 2.998, 21.741], [5.075, 4.665, 19.034], [5.385, 4.743, 21.258], [9.546, 8.389, 17.627], [8.7, 6.654, 15.921], [4.605, 0.792, 17.289], [7.786, 6.494, 23.267], [2.534, -0.504, 23.265], [2.858, 4.747, 21.453], [8.607, 3.036, 14.171], [0.093, 6.498, 23.212], [4.177, 8.147, 17.616], [5.344, 2.996, 23.216], [0.136, 8.244, 21.256], [2.534, 2.996, 23.268], [1.386, 4.746, 22.84], [7.785, -0.504, 23.265], [6.639, 8.245, 22.842], [0.763, 7.89, 13.978], [1.387, 1.244, 22.841], [1.268, 3.142, 18.914], [0.135, 4.747, 21.254], [1.433, 6.511, 19.357], [0.4, 8.358, 19.16], [4.104, 6.475, 19.604], [2.857, 1.248, 21.452], [8.109, 8.246, 21.452], [8.106, 4.747, 21.45], [8.271, 6.684, 17.878], [6.094, 1.615, 14.59], [7.052, 0.304, 12.13], [6.444, 6.152, 18.606], [7.785, 2.998, 23.268], [5.385, 1.238, 21.259], [2.768, 6.571, 17.729], [0.134, 1.237, 21.256], [8.244, 2.819, 18.066], [9.515, -0.432, 19.571], [6.637, 1.244, 22.843], [5.391, 8.047, 19.12], [2.872, -0.557, 17.59], [0.238, 4.836, 19.071], [0.496, 1.274, 19.03], [5.329, 1.346, 19.082], [3.972, 2.997, 21.745], [8.364, -0.436, 17.768], [2.534, 6.496, 23.266], [5.385, 8.244, 21.258], [1.618, 8.326, 17.521], [9.223, -0.503, 21.739], [6.637, 4.746, 22.843], [2.857, 8.246, 21.451], [0.094, 2.998, 23.21], [3.972, 6.498, 21.742], [5.344, -0.503, 23.214], [0.093, -0.503, 23.212], [9.33, 2.895, 19.659], [5.115, 0.138, 15.388], [3.807, 4.77, 17.525], [9.223, 6.497, 21.739], [6.315, 3.238, 18.306], [8.272, 4.604, 12.732], [7.996, 1.076, 14.184], [2.102, 5.94, 11.314], [2.026, 4.335, 12.576], [3.261, 8.049, 14.288], [8.98, 4.673, 17.826], [0.972, 2.043, 9.688], [1.209, 4.544, 14.488], [7.39, -0.253, 15.976], [7.499, 8.18, 14.934], [1.59, -0.442, 19.364], [1.062, 5.258, 17.231], [7.017, 6.546, 13.71], [0.51, 6.271, 15.421], [5.116, 3.811, 10.734], [4.293, 6.536, 13.197], [3.167, 9.821, 15.598], [2.636, 6.687, 15.715], [2.272, 3.186, 16.336]]}, "run_times": ["melt and quench of 2 cells with the learned potential PET-MAD, 64 runs (164 atoms): 2,063 to 4,478 s each on 4 vCPUs (AMD EPYC, Intel Xeon).", "r²SCAN relaxation, 128 runs (164 atoms): 134 to 1,118 s each on 16 vCPUs (AMD EPYC, Intel Xeon).", "HSE06 single point, 4 runs (164 atoms): 460 to 933 s each on 16 vCPUs (AMD EPYC, Intel Xeon)."]}